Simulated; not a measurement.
{"formula": "HgNF", "space_group": "P2_1/c", "property": "refractive index and optical absorption", "method": {"name": "r²SCAN+rVV10 by independent particles, moved to HSE06's gap, without excitons, local fields, phonons or spin–orbit coupling", "program": "dft", "known_error": "In our tests on 54 crystals with direct gaps over 1.2 eV, it missed the refractive index measured below the gap by 3% on average, while Abbe numbers were about a quarter too high, and absorption near the edge was often only half the measured."}, "notes": ["Local fields would lower the index and the absorption most for light polarised perpendicular to its layers. In our tests on four layered semiconductors, that index less the one within the layers was 0.2 to 0.6 too high, so a large birefringence may be half the real one, and a small one many times too small or of the wrong sign. If p, d or f levels of Hg form a band edge, spin–orbit coupling mixes them, which can shrink the spread between polarisations.", "The onsets share the error of HSE06's gap. In our tests on 150 semiconductors to which it gave 1 to 4 eV, HSE06 missed the measured gap by 0.3 eV on average, and was up to about 1 eV too narrow in ionic ones.", "Coordinates of k are in the reciprocal axes of the conventional cell.", "The remaining notes are on the crystal's structure and ground state.", "The gap in r²SCAN+rVV10 is typically 20 to 30% too narrow, by our tests."], "structure": {"cell": {"a": 6.725, "b": 3.563, "c": 10.895, "beta": 114.21}, "sites": [["Hg", "4e", 0.054, 0.1686, 0.1118], ["N", "4e", 0.4587, -0.0225, 0.5334], ["F", "4e", 0.1794, 0.5787, 0.268]], "relaxed_in": "r²SCAN+rVV10", "starting_structure": "a calculated one from the Alexandria database"}, "values": {"refractive_index_at_long_wavelengths": 1.9, "electronic_permittivity": 3.6, "refractive_index_at_589_nm": 2.0, "refractive_index_at_589_nm_by_polarisation": {"nearly perpendicular to the bc plane": 1.74, "at 7° from c": 2.09, "along b": 2.14}, "birefringence_at_long_wavelengths": 0.293, "birefringence_at_589_nm": 0.407, "abbe_number": 11, "onset_of_direct_absorption_at_1_per_μm_eV": 3.49, "onset_above_band_gap_eV": 0.52, "onset_of_direct_absorption_at_10_per_μm_eV": 3.51, "direct_absorption_at_589_nm_per_μm": 0, "efficiency_of_an_ideal_solar_cell_0.5_μm_thick_by_direct_absorption_percent": 1.1}, "ground_state": {"method": "r²SCAN+rVV10", "program": "dft", "energy_above_hull_meV_per_atom": 101, "magnetic_order": "none"}, "notes_on_the_results": {"notes": ["Every transition is moved up by 0.52 eV, which makes the least direct gap 3.49 eV, as in HSE06. The band gap in HSE06 is 2.97 eV, and without phonons nothing is absorbed between the two.", "The transition across r²SCAN+rVV10's least direct gap, at the zone-boundary point k = (0, 0.5, 0.5), is allowed: its Kane energy 2|p|²/m is 3.54 eV, as a mean over polarisations. Several states lie at each end, and the Kane energy is summed over those at one end.", "Some polarisation reaches 1 per μm at 3.49 eV, and at 4.46 eV all of them do, a spread of 0.97 eV. The first polarisation lies along b and the last at 13° from a, 90° apart.", "Up to 10 eV, the mean ε₂, smoothed by 0.1 eV, has peaks of 3.8 at 3.8 eV, 3.8 at 4.2 eV, 4.3 at 6.3 eV and 2.1 at 7.7 eV.", "Sunlight (AM1.5G) offers 2.0 mA/cm² above the band gap of 2.97 eV, of which a film 500 nm thick on a mirror, with no reflection at its front, absorbs 0.5 by direct transitions. With only the radiative loss of a perfect absorber with that gap, a film's efficiency would be 1.1%. With so indirect a gap a real film also absorbs with a phonon's help, as silicon does, and could be far more efficient."]}, "run_times": {"this_property": ["HSE06 single point with band energies (12 atoms, 50 k-points, bands at 6 k-points): 18 s on 16 vCPUs (Intel Xeon).", "r²SCAN+rVV10 single point with independent-particle optics (12 atoms, 80 k-points, 111 bands, k·p interpolation between the k-points): 79 s on 4 vCPUs (Intel Xeon).", "r²SCAN+rVV10 single point with independent-particle optics (12 atoms, 80 k-points, 1 k-point for the optics, 23 empty bands): 32 s on 4 vCPUs (Intel Xeon).", "Together these used 12 vCPU-minutes."]}}